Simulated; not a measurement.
{"material": "amorphous Sn₅₅Zn₃₄Ga₁₁ oxide", "family": "amorphous oxide semiconductors", "design": {"base": "Sn", "second": "Zn", "second_percent": 34, "third": "Ga", "third_percent": 11, "fourth": null, "fourth_percent": 0}, "nominal_atomic_percent": {"Ga": 4.22, "O": 61.61, "Sn": 21.11, "Zn": 13.05}, "method": "One cell of this glass, which learned potentials quenched from the melt and DFT then relaxed. One cell's values scatter about the glass's. Springs kept the hot anions from pairing. So fast a quench leaves more disorder than a real glass has, and the composition may really crystallise or unmix. VASP then calculated the cells in r²SCAN+rVV10 at one k-point, without spin. A cell counts as relaxed if no force is over 0.15 eV/Å. A learned potential proposes how the ions follow a strain or a field, and directions in which it slides are pinned. That can leave one cell's modulus a fifth too high. The moduli are Voigt's averages, an upper bound. Neighbours are counted within 1.32 times the cation's usual distance to its three nearest anions, and their means are over the cations. The mean bond length averages each kind of bond's median. The formation energy is from the elements' crystals and molecules, whose runs had their own cutoff and k-meshes, with no correction. The electrons' responses are plain r²SCAN's. ε∞ is from our DFT code, by perturbation theory on a 3×3×3 mesh, with the cells as VASP had relaxed them. The ions' part of κ is VASP's, with Born charges from a finite field at one k-point. The spectrum is VASP's, of independent electrons on a 3×3×3 mesh, with the empty bands raised by HSE06's shift. Tauc's line is fitted where α is 30,000 to 200,000 per cm, and no gap is given where it ends well below the cells' lowest transitions. The index is at 633 nm, from our DFT code's ε∞, with that spectrum's dispersion.", "check_against_measurements": {"summary": "Against measurements on dense films and bulk glasses of oxides and oxynitrides, this method's mean error, and its root-mean-square error in a change, were: density 1% low and 5% (45 cases); Young's modulus 18% low and 21% (29 cases); index 1% high and 3% (34 cases); dielectric constant κ 3% low and 37% (76 cases); Tauc gap 13% low and 23% (31 cases, and 1 with no value). Over amorphous materials of all sorts, they were 1% high and 2% for 50 bond lengths, and 1% high and 13% for 53 coordination numbers. No formation energy or thermal conductivity was compared. Those cases had ε∞ from VASP's finite field at one k-point, so the index and κ with our DFT code's ε∞ haven't been compared with measurements.", "properties": {"density": {"bar": "met", "least_change_taken_as_resolved": "12%"}, "Young's modulus": {"bar": "missed, with an error in a change of 21% (23% among films), against a bar of 11% and 64% for predicting no change", "least_change_taken_as_resolved": "26%"}, "refractive index": {"bar": "missed, with an error in a change of 4.1% among films, against a bar of 3.5% and 19% for predicting no change", "least_change_taken_as_resolved": "7%"}, "dielectric constant κ": {"bar": "missed, with an error in a change of 37% (45% among films), against a bar of 15% and 90% for predicting no change", "least_change_taken_as_resolved": "57%"}, "mean bond length": {"bar": "missed, with an error in a change of 2.7% among films, against a bar of 2% and 22% for predicting no change", "least_change_taken_as_resolved": "4%"}, "mean coordination number": {"bar": "missed, with an error in a change of 13% (15% among films), against a bar of 10% and 69% for predicting no change", "least_change_taken_as_resolved": "17%"}}}, "atoms_in_the_cell": {"Ga": 4, "O": 61, "Sn": 21, "Zn": 13}, "density_g_per_cm3": 6.161, "youngs_modulus_gpa": 119.085, "mean_coordination": 5.184, "mean_bond_length_angstrom": 2.032, "formation_energy_ev_per_atom": -1.734, "static_dielectric_constant": 12.944, "refractive_index": 2.109, "bulk_modulus_gpa": 118.313, "shear_modulus_gpa": 44.693, "electronic_dielectric_constant": 4.213, "hse06_gap_between_levels_at_gamma_ev": 2.365, "failures": [], "structure_from_the_learned_potential": {"cubic_cell_side_angstrom": 10.758, "positions_angstrom": {"Ga": [[0.441, 4.223, 6.954], [10.337, 8.446, 0.858], [5.443, 7.377, 3.883], [0.526, 1.611, 8.246]], "O": [[4.016, 0.543, 10.342], [2.575, 6.112, 3.548], [5.007, 5.274, 9.818], [7.736, 6.31, 0.005], [2.319, 6.668, 9.15], [4.719, 3.022, 8.99], [9.745, 3.972, 5.752], [9.492, 9.956, 5.827], [4.087, 8.499, 4.297], [10.416, 7.723, 9.917], [7.229, 1.61, 9.261], [3.167, 9.354, 1.316], [3.583, 6.535, 1.045], [0.948, 8.575, 4.07], [8.48, 9.132, 0.506], [1.221, 7.455, 1.35], [6.279, 3.759, 6.333], [1.486, 2.846, 7.303], [6.383, 9.228, 6.561], [6.461, 6.683, 7.916], [5.088, 5.707, 4.485], [8.005, 4.671, 2.861], [6.274, 10.04, 9.31], [5.438, 0.322, 4.414], [0.962, 1.831, 1.793], [5.595, 4.767, 1.562], [1.283, 1.629, 9.949], [8.918, 8.083, 7.813], [0.461, 0.749, 4.209], [1.459, 5.604, 6.126], [7.581, 4.418, 8.415], [9.175, 2.235, 3.357], [8.833, 3.719, 0.602], [0.79, 0.011, 7.388], [6.038, 7.621, 2.084], [1.561, 3.545, 4.137], [3.888, 8.678, 7.277], [5.939, 2.228, 0.893], [9.663, 2.624, 8.216], [8.668, 1.2, 0.98], [6.358, 10.37, 1.609], [10.226, 5.459, 8.046], [0.377, 10.068, 1.308], [3.873, 2.885, 4.87], [2.686, 0.035, 5.201], [6.284, 2.625, 3.498], [10.698, 5.356, 2.816], [7.068, 8.282, 4.223], [9.715, 10.72, 9.225], [7.62, 1.608, 5.993], [4.854, 8.067, 10.137], [4.894, 0.85, 6.975], [2.751, 3.827, 0.937], [9.272, 7.503, 2.173], [9.244, 6.938, 5.233], [1.76, 9.537, 9.794], [0.958, 8.272, 6.966], [3.325, 1.084, 2.305], [0.375, 4.988, 0.357], [8.825, 10.254, 3.245], [3.901, 5.398, 6.885]], "Sn": [[1.877, 5.515, 1.793], [5.673, 2.049, 5.401], [10.164, 0.716, 2.35], [8.173, 8.46, 5.954], [9.109, 5.552, 1.41], [0.804, 9.925, 5.531], [5.673, 6.471, 0.51], [4.456, 9.903, 5.707], [8.281, 3.278, 6.863], [8.038, 0.01, 10.226], [2.302, 1.703, 3.913], [5.618, 8.423, 8.255], [0.03, 9.206, 8.556], [5.29, 1.118, 8.911], [5.515, 4.817, 7.925], [7.678, 2.752, 1.981], [2.684, 7.928, 10.632], [4.605, 3.606, 0.239], [7.611, 8.951, 2.348], [3.085, 4.834, 5.046], [2.117, 0.309, 0.543]], "Zn": [[2.653, 6.995, 7.278], [10.331, 3.767, 3.919], [8.353, 6.411, 8.811], [5.25, 0.984, 2.497], [6.149, 4.613, 3.445], [4.954, 9.784, 0.504], [0.576, 6.0, 9.493], [2.553, 8.326, 3.026], [0.917, 3.12, 0.3], [8.738, 0.679, 4.81], [10.526, 6.767, 6.603], [8.441, 3.109, 9.66], [10.49, 7.12, 3.772]]}}, "structure_relaxed_by_dft": {"cubic_cell_side_angstrom": 10.741, "positions_angstrom": {"Ga": [[0.432, 4.195, 6.952], [10.321, 8.436, 0.855], [5.435, 7.362, 3.883], [0.546, 1.599, 8.238]], "O": [[4.01, 0.552, 10.322], [2.574, 6.109, 3.558], [5.0, 5.258, 9.804], [7.716, 6.283, 0.003], [2.33, 6.659, 9.135], [4.705, 3.019, 8.956], [9.715, 3.958, 5.74], [9.484, 9.949, 5.823], [4.071, 8.481, 4.304], [10.39, 7.699, 9.895], [7.232, 1.622, 9.198], [3.168, 9.343, 1.317], [3.576, 6.518, 1.052], [0.94, 8.564, 4.064], [8.466, 9.132, 0.491], [1.221, 7.447, 1.354], [6.268, 3.757, 6.307], [1.521, 2.835, 7.277], [6.365, 9.226, 6.561], [6.446, 6.666, 7.876], [5.063, 5.691, 4.497], [7.971, 4.668, 2.838], [6.273, 10.027, 9.294], [5.439, 0.306, 4.408], [0.955, 1.838, 1.793], [5.569, 4.739, 1.569], [1.305, 1.639, 9.939], [8.893, 8.097, 7.813], [0.451, 0.756, 4.21], [1.443, 5.589, 6.118], [7.562, 4.406, 8.407], [9.15, 2.237, 3.347], [8.855, 3.711, 0.61], [0.815, 0.005, 7.373], [6.036, 7.599, 2.081], [1.563, 3.548, 4.116], [3.871, 8.665, 7.276], [5.944, 2.218, 0.862], [9.67, 2.628, 8.194], [8.648, 1.2, 0.97], [6.347, 10.357, 1.617], [10.196, 5.446, 8.038], [0.377, 10.06, 1.305], [3.868, 2.874, 4.861], [2.682, 0.035, 5.188], [6.282, 2.604, 3.492], [10.673, 5.355, 2.815], [7.054, 8.284, 4.224], [9.72, 10.72, 9.204], [7.602, 1.586, 6.009], [4.849, 8.051, 10.12], [4.869, 0.858, 6.961], [2.743, 3.807, 0.953], [9.242, 7.496, 2.171], [9.214, 6.931, 5.233], [1.746, 9.514, 9.779], [0.962, 8.25, 6.945], [3.317, 1.087, 2.302], [0.383, 4.991, 0.357], [8.816, 10.232, 3.242], [3.88, 5.376, 6.889]], "Sn": [[1.877, 5.504, 1.805], [5.668, 2.035, 5.39], [10.142, 0.721, 2.344], [8.157, 8.466, 5.949], [9.098, 5.55, 1.407], [0.804, 9.911, 5.522], [5.657, 6.445, 0.517], [4.447, 9.889, 5.705], [8.258, 3.263, 6.861], [8.032, 0.027, 10.187], [2.295, 1.702, 3.909], [5.608, 8.403, 8.243], [0.031, 9.187, 8.535], [5.286, 1.121, 8.889], [5.504, 4.802, 7.911], [7.661, 2.756, 1.968], [2.684, 7.916, 10.62], [4.585, 3.583, 0.232], [7.598, 8.94, 2.338], [3.074, 4.822, 5.049], [2.12, 0.314, 0.545]], "Zn": [[2.645, 6.986, 7.258], [10.311, 3.761, 3.91], [8.35, 6.409, 8.798], [5.24, 0.981, 2.494], [6.125, 4.591, 3.464], [4.955, 9.771, 0.499], [0.588, 5.983, 9.465], [2.55, 8.307, 3.029], [0.899, 3.127, 0.303], [8.735, 0.699, 4.799], [10.514, 6.743, 6.584], [8.451, 3.116, 9.651], [10.462, 7.115, 3.771]]}}, "run_times": ["r²SCAN response to a field in our DFT code, 4 runs (99 atoms): 27 to 31 s each on one H100."]}